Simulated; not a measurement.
{"formula": "LaMgCo2Ge2", "space_group": "P4mm", "property": "magnetic ground state among collinear orders", "method": {"name": "r²SCAN", "program": "dft", "known_error": "On metals of V to Ni other than oxides and halides in our tests, it told rightly whether a magnet has a net moment or is an antiferromagnet in 82 of 96, made strong magnets' net moments 14% too large on average, and gave moments to 13 of 22 that have no magnetic order. Its competing phases and elements may have used any of our builds. Put on one zero, their energies agreed within 0.13 meV per atom in nine of ten, but about one magnetic run in fifty ended in another state."}, "notes": ["The moments are spins alone, and a site's is that within a sphere whose radius is about 0.4 of its atom's shortest bond.", "The polarisation is averaged over about 0.1 eV.", "Moments that are too large can reverse the polarisation's sign, as they do in iron.", "r²SCAN puts the magnetic metals Cr, Fe and Co too low in energy beside many of their compounds, so one that has been made can seem unstable, most of all where that element is among its competing phases.", "In our tests r²SCAN made most magnetic metals' net moments too large, a few by over half. A weak moment can be several times too large, and even a large one may not be real."], "caution": "Some of these results are doubtful; see the notes after them.", "values": {"magnetic_order": "ferromagnetic", "kind_of_order_is_decided_in_this_method": true, "net_moment_μB_per_formula_unit": 1.95, "magnetisation_T": 0.2, "site_moments_μB": {"Co": 1.05}, "spin_polarisation_at_fermi_level_percent": 20, "list_of_orders": [{"order": "parallel spins", "energy_meV_per_magnetic_atom": 0}, {"order": "spins opposed in none of the Co–Co pairs at 2.95 Å, none at 4.17 Å and half at 6.40 Å", "energy_meV_per_magnetic_atom": 8.0}, {"order": "spins opposed in none of the Co–Co pairs at 2.95 Å, none at 4.17 Å and all at 6.40 Å", "energy_meV_per_magnetic_atom": 16.6}, {"order": "spins opposed in half of the Co–Co pairs at 2.95 Å, all at 4.17 Å and none at 6.40 Å", "energy_meV_per_magnetic_atom": 30}, {"order": "spins opposed in all of the Co–Co pairs at 2.95 Å, none at 4.17 Å and all at 6.40 Å", "energy_meV_per_magnetic_atom": 128}]}, "structure": {"cell": {"a": 4.171, "c": 6.401}, "sites": [["La", "1a", 0, 0, 0], ["Mg", "1b", 0.5, 0.5, 0.3741], ["Co", "2c", 0.5, 0, 0.651], ["Ge", "1a", 0, 0, 0.4817], ["Ge", "1b", 0.5, 0.5, 0.8409]], "relaxed_in": "r²SCAN", "starting_structure": "a calculated one from the Open Quantum Materials Database"}, "ground_state": {"method": "r²SCAN", "program": "dft", "energy_above_hull_meV_per_atom": 100}, "notes_on_the_results": {"notes": ["By their coarse meshes of k-points, the list's energies can be several meV off.", "This is the lowest state found from ten collinear starts. The list's distances and energies, per Co, are from rougher runs with fewer k-points, on the structure relaxed from parallel spins. With the two compared states relaxed and with the full k-points, the best other state (spins opposed in half of the pairs at 2.95 Å, all at 4.17 Å and none at 6.40 Å) lies 4.0 meV per Co higher. The list leaves out further states, from +30 up.", "The best other state, which lay at +30 meV per Co in the rougher runs, has relaxed into a structure that differs from the ground state's by a strain of up to 2.2% and shifts of up to 0.07 Å. A start with parallel spins that is relaxed from there reaches no clearly lower form."]}}